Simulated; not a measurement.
{"series": "Guests put into the same voids of amorphous TiN, in which only the guest changes", "guest": "Ga", "host": "amorphous TiN", "what": "One extra Ga atom, put in turn into each cell's roomiest void and the roomiest that lies 4.5 Å or more from that, and the lowest way that was found out of the place in which it comes to rest. That can be the site of a host atom, which it has pushed away. These are single hops, often uphill or with neighbours moving too, and not a path across the film.", "method": "Plane-wave PAW DFT in our DFT code, in neutral cells at the host's own lattice, with a Gaussian smearing of 0.1 eV and no vibrational terms. r²SCAN relaxed the atoms to about 0.025 eV/Å, and ran climbing-image elastic bands to 0.06, at the one k-point (¼, ¼, ¼) and without the program's default test that a top has only one unstable direction. Its energies are single points with a search for lower electronic states, on a shifted 2×2×2 mesh, with a smooth cutoff centred on 510 eV, and are extrapolated to no smearing. PBEsol and RPBE have the same structures, scaled to the host's volume in that functional, with no relaxation or search of their own, so a very low barrier can come out negative. They start from r²SCAN's state, or for a foreign guest from V to Ni afresh, with a moment on it.", "search": "The learned potential PET-MAD-S 1.6 let the guest fall, up to six times, to any lower state that it found within 2 Å or behind a barrier under 0.3 eV. It then pulled it in up to 16 directions until it rested in a well 2 Å or more away, and relaxed up to six of those paths. r²SCAN ran up to four of the lowest. From r²SCAN's start, another learned potential then made bands to up to 32 points around the guest, and r²SCAN ran up to three of the lowest. Where r²SCAN met a lower start, both searches proposed again from there, for up to six rounds in all. r²SCAN's lowest band from the last start that moves the guest 1.8 Å or more is given, with any that ends in a well preferred.", "definitions": "The solution energy is the cell's with the guest, less the host's and that of an atom of the guest's element. Where the host relaxed to a lower state once the guest was taken out, that state is the reference (host_settled_by_eV). The barrier is the path's top over its start, and the top over the element is the sum of those two. Any settling of the glass along the path counts in its top and end. Where the guest's resting place includes the chief moves of a still lower state, which the same cell reached once a guest was taken out in another run, that one is the reference (host_settled_in_another_run_by_eV). An element's reference is its crystal, relaxed in each functional: orthorhombic (α) Ga. A rate is (kT/h) exp(−barrier/kT), with that prefactor assumed, for a guest that is already at the start. It ignores the hop back, and so is no rate of diffusion. Neighbours lie within 0.45 Å of the sum of the two covalent radii. Charges and volumes are Bader's, and are null where the program warned of unstable basins at or beside the guest, and for Be, whose charges proved erratic. Moments are Hirshfeld's, and in a host that is otherwise no magnet a small one on the cell alone may be an artefact. atoms_near lists those within 3.6 Å of the guest, by their x, y and z from it in Å. band is at the one k-point, and gives each image's distance of the guest from its start in Å, and its energy in eV. Of the other bands, an unfinished one was usually stopped as too high, so its top is no saddle, and one to no well ends under 0.05 eV below its top. band's_warnings are the program's own codes. estimated_change_at_a_relaxed_volume_eV comes from the pressures and the bulk modulus, and isn't included in any value.", "lab_check": "This missed its check. It rests on three loose measurements of Cu's activation energy, with a mark of 25% on average. The last probably includes the energy of solution, and our mean top over the element is 58% under it. We found no value that we could use for amorphous Ta–N, Ta–Si–N, Ti–Si–N, W–N or a carbide. In 32 scored cases in metallic glasses the same barrier was on average 53% off, and too low in all. So these single hops' barriers and rates shouldn't be taken for those of long-range diffusion. No solution energy was checked.", "known_errors": "Sites differ, so in nitrides and carbides a case's mean solution energy has a standard error of about 0.24 eV (34% of its typical size), and its mean barrier one of 0.23 eV (18%). In other hosts those are 0.16 eV (26%) and 0.18 eV (16%). A missed path leaves a barrier too high, and a missed site leaves a solution energy too high and usually its barrier too low. A settling of the glass that no run exposed counts as binding, and leaves a solution energy too low. The later rounds of the search lowered the first round's top by over 0.1 eV in 161 of 791 voids. In 5% of hops the motion across the top is chiefly the host's, so the barrier of the guest's own step may differ. In 15 cases, a search twice as hard from another seed moved 90 solution energies by a mean of 0.24 eV (31% of their mean size): 22 down and 14 up by over 0.1 eV, and at worst by 2.0. It moved 88 barriers by a mean of 0.29 eV (22% of their mean size): 22 down and 24 up by over 0.1 eV, and at worst by 2.5. It moved those 15 cases' mean barriers by a mean of 0.16 eV (12% of their mean size). Going from the one k-point to the mesh moved 1309 barriers of voids and vacancies by a mean of 0.05 eV (5% of their mean size), and a 3×3×3 mesh then moved 16 voids' barriers by a mean of 0.02 eV (1% of their mean size). VASP's r²SCAN, on the same structures, differed from 23 barriers by a mean of 0.005 eV (0.5% of their mean size). The test of a top's order left 13 voids' barriers unchanged, 12 of them in metallic glasses. Three more, in trial cells of nitrides, gave no comparison, as the repeat found a lower start. No larger cell was tried.", "the_host": {"cells": "2 periodic cells with no surface, chosen from four or five for a low energy and no strong Bragg peak, though so small a cell can be partly ordered or demixed. Learned potentials quenched them from the melt (PET-MAD-S 1.6 at about 700 and 2000 K/ps), with springs to keep hot anions from pairing. The learned PET-MAD-S 1.6 annealed each briefly and kept whichever of 340 or more local disturbances, swaps of unlike atoms among them, lowered it, and r²SCAN relaxed it to about zero stress. Such a glass can still settle further, and a deposited film can be more porous, less pure or crystalline.", "atoms_in_a_cell": {"N": 60, "Ti": 60}, "in_r²SCAN_without_spin": {"density_g_cm3": 4.77, "one_cell's_rough_bulk_modulus_GPa": 200, "states_at_the_Fermi_level_per_eV_and_atom": 0.4, "mean_Bader_charges_e": {"N": -1.73, "Ti": 1.73}}}, "over_the_voids": {"solution_energy_eV": {"count": 4, "mean": {"PBEsol": 1.19}, "r²SCAN's_range": [2.49], "r²SCAN's_standard_error": 0.53, "methods'_agreement_beyond_0.05_eV": {"on_each_member's_sign": {"agree": 3, "disagree": 1}, "on_each_pair's_order": {"agree": 6, "disagree": 0}}}, "barrier_eV": {"count": 4, "mean": {"RPBE": 1.47}, "r²SCAN's_range": [0.54], "r²SCAN's_standard_error": 0.49, "methods'_agreement_beyond_0.05_eV": {"on_each_member's_sign": {"agree": 4, "disagree": 0}, "on_each_pair's_order": {"agree": 5, "disagree": 0, "too_close_to_tell": 1}}}, "top_over_the_element_eV": {"count": 4, "mean": {"r²SCAN": 3.14, "PBEsol": 2.83, "RPBE": 3.02}, "r²SCAN's_standard_error": 0.32, "methods'_agreement_beyond_0.05_eV": {"on_each_member's_sign": {"agree": 4, "disagree": 0}, "on_each_pair's_order": {"agree": 6, "disagree": 0}}}}, "voids": [{"cell": 1, "solution_energy_eV": {"PBEsol": 0.64, "RPBE": 1.11}, "barrier_eV": {"PBEsol": 1.68, "RPBE": 1.44}, "top_over_the_element_eV": {"PBEsol": 2.33, "RPBE": 2.54}, "end_over_start_eV": {"PBEsol": 1.42, "RPBE": 1.27}, "log10_of_the_hop's_rate_per_s": {"100 °C": {"r²SCAN": -8.1, "PBEsol": -9.8, "RPBE": -6.5, "spread": 3.3}, "400 °C": {"r²SCAN": 1.5, "PBEsol": 0.5, "RPBE": 2.4, "spread": 1.9}}, "in_r²SCAN": {"start's_distance_from_the_void_Å": 0.3, "at_the_start": {"neighbours": {"N": {"count": 2, "shortest_Å": 1.98, "mean_Å": 2.04}, "Ti": {"count": 9, "shortest_Å": 2.54, "mean_Å": 2.84}}, "charge_e": 0.22, "volume_Å³": 14.7, "moment_μB": 0.0}, "host_atoms_displaced_over_1_Å_at_the_start": {}, "rise_in_the_cell's_pressure_on_insertion_GPa": 1.27, "estimated_change_at_a_relaxed_volume_eV": {"solution_energy": -0.03, "barrier": -0.07}, "at_the_top": {"neighbours": {"N": {"count": 1, "shortest_Å": 2.29, "mean_Å": 2.29}, "Ti": {"count": 7, "shortest_Å": 2.39, "mean_Å": 2.7}}, "charge_e": -0.1, "volume_Å³": 15.9, "moment_μB": 0.0}, "moving_most_across_the_top": "the guest", "at_the_end": {"neighbours": {"N": {"count": 3, "shortest_Å": 2.01, "mean_Å": 2.15}, "Ti": {"count": 9, "shortest_Å": 2.46, "mean_Å": 2.84}}, "charge_e": 0.09, "volume_Å³": 15.8, "moment_μB": 0.0}, "jump_Å": 2.62, "neighbours_left_behind": 6, "other_atoms_that_moved_over_1_Å": ["N 1.1"], "band": [[0.0, 0.0], [0.1, 0.12], [0.3, 0.22], [1.1, 0.88], [1.9, 1.52], [2.3, 1.35], [2.6, 1.28]], "other_bands'_tops_eV": ["1.52", "1.52", "1.87", "3.63 (unfinished)"], "moved_with_spin": false, "rise_in_the_cell's_pressure_from_start_to_top_GPa": 0.97}}, {"cell": 1, "doubts": ["Some of these results are doubtful; see the notes after them."], "solution_energy_eV": {"r²SCAN": 2.49, "PBEsol": 2.38, "RPBE": 2.55}, "barrier_eV": {"RPBE": 1.34}, "top_over_the_element_eV": {"PBEsol": 3.9, "RPBE": 3.89}, "end_over_start_eV": {"PBEsol": -0.07, "RPBE": 0.04}, "log10_of_the_hop's_rate_per_s": {"100 °C": {"r²SCAN": -7.8, "PBEsol": -7.7, "RPBE": -5.2, "spread": 2.6}, "400 °C": {"r²SCAN": 1.7, "PBEsol": 1.7, "RPBE": 3.1, "spread": 1.4}}, "host_settled_in_another_run_by_eV": {"r²SCAN": 0.72}, "in_r²SCAN": {"start's_distance_from_the_void_Å": 0.7, "at_the_start": {"neighbours": {"N": {"count": 1, "shortest_Å": 2.01, "mean_Å": 2.01}, "Ti": {"count": 7, "shortest_Å": 2.4, "mean_Å": 2.62}}, "charge_e": -0.55, "volume_Å³": 17.1, "moment_μB": 0.0}, "host_atoms_displaced_over_1_Å_at_the_start": {"N": 1, "Ti": 1}, "rise_in_the_cell's_pressure_on_insertion_GPa": 2.19, "estimated_change_at_a_relaxed_volume_eV": {"solution_energy": -0.05, "barrier": -0.07}, "at_the_top": {"neighbours": {"Ti": {"count": 7, "shortest_Å": 2.38, "mean_Å": 2.62}}, "charge_e": -1.19, "volume_Å³": 21.6, "moment_μB": 0.0}, "moving_most_across_the_top": "N, 3.1 Å from the guest", "at_the_end": {"neighbours": {"N": {"count": 3, "shortest_Å": 2.11, "mean_Å": 2.18}, "Ti": {"count": 8, "shortest_Å": 2.56, "mean_Å": 2.79}}, "charge_e": 0.2, "volume_Å³": 15.8, "moment_μB": 0.0, "cell's_moment_μB": 0.3}, "jump_Å": 2.8, "neighbours_left_behind": 5, "other_atoms_that_moved_over_1_Å": ["N 2.7", "Ti 2.0", "N 1.7"], "band": [[0.0, 0.0], [0.2, 1.46], [0.4, 0.67], [0.3, 1.22], [0.7, 1.32], [1.6, 1.06], [2.8, 0.26]], "other_bands'_tops_eV": ["2.11", "0.68 (unfinished)", "2.10 (unfinished)", "2.20 (unfinished)", "2.42 (unfinished)"], "moved_with_spin": false, "rise_in_the_cell's_pressure_from_start_to_top_GPa": 0.77}, "notes_on_the_results": {"doubts": ["Another band, which didn't settle, lay lower.", "The motion across the top is chiefly that of other atoms, so the barrier of the hopping atom's own step may differ."]}}, {"cell": 2, "doubts": ["Some of these results are doubtful; see the notes after them."], "solution_energy_eV": {"PBEsol": -0.14, "RPBE": 0.41}, "barrier_eV": {"PBEsol": 2.8, "RPBE": 2.58}, "top_over_the_element_eV": {"PBEsol": 2.66, "RPBE": 2.99}, "end_over_start_eV": {"PBEsol": 2.69, "RPBE": 2.52}, "log10_of_the_hop's_rate_per_s": {"100 °C": {"r²SCAN": -26.7, "PBEsol": -24.9, "RPBE": -21.9, "spread": 4.8}, "400 °C": {"r²SCAN": -8.8, "PBEsol": -7.8, "RPBE": -6.2, "spread": 2.6}}, "host_settled_by_eV": {"r²SCAN": 0.41}, "in_r²SCAN": {"start's_distance_from_the_void_Å": 0.4, "at_the_start": {"neighbours": {"N": {"count": 2, "shortest_Å": 2.05, "mean_Å": 2.08}, "Ti": {"count": 8, "shortest_Å": 2.68, "mean_Å": 2.91}}, "charge_e": 0.09, "volume_Å³": 17.1, "moment_μB": 0.0, "cell's_moment_μB": 0.5, "atoms_near": "N 1.42 0.50 -1.39; N 0.17 1.88 0.95; Ti -0.99 -2.15 1.25; Ti 0.97 2.49 -0.68; N -2.00 -1.98 -0.37; Ti 2.78 0.53 0.25; Ti 0.02 0.66 -2.77; Ti -2.08 1.72 -1.00; N -1.88 -0.73 2.28; Ti -1.24 1.42 2.43; Ti -3.00 -0.35 0.66; Ti 2.13 -2.29 -0.02; N -0.71 -1.31 -2.85; N -0.54 2.54 -1.97; Ti 1.68 -0.96 2.66; N 0.93 -2.65 1.72; N -2.73 1.56 0.99; Ti -2.53 -0.92 -2.01; Ti 1.10 -2.11 -2.64; N 0.58 -3.38 -1.08"}, "host_atoms_displaced_over_1_Å_at_the_start": {}, "rise_in_the_cell's_pressure_on_insertion_GPa": 0.4, "estimated_change_at_a_relaxed_volume_eV": {"solution_energy": -0.02, "barrier": -0.17}, "at_the_top": {"neighbours": {"N": {"count": 2, "shortest_Å": 1.96, "mean_Å": 1.97}, "Ti": {"count": 7, "shortest_Å": 2.38, "mean_Å": 2.76}}, "charge_e": 0.25, "volume_Å³": 14.3, "moment_μB": 0.0, "cell's_moment_μB": 0.4, "atoms_near": "N -1.46 1.27 0.29; N 0.55 -1.42 1.26; Ti 2.30 -0.36 -0.47; Ti -2.09 -0.25 -1.23; Ti -0.17 1.82 1.73; N -0.61 1.03 -2.29; Ti 0.04 -2.66 -0.34; N 1.25 -1.82 -1.90; Ti 1.69 -0.30 2.43; N -1.91 -2.28 -0.67; Ti 0.54 -0.36 -3.06; N 2.63 1.60 -0.65; Ti 1.29 2.07 -2.08; Ti -1.45 2.59 -1.40; N 1.81 1.79 2.18; Ti -3.16 0.88 1.19; N 3.34 -0.33 1.26"}, "moving_most_across_the_top": "the guest", "at_the_end": {"neighbours": {"N": {"count": 3, "shortest_Å": 1.93, "mean_Å": 2.12}, "Ti": {"count": 7, "shortest_Å": 2.34, "mean_Å": 2.66}}, "charge_e": 0.19, "volume_Å³": 14.3, "moment_μB": 0.0}, "jump_Å": 3.04, "neighbours_left_behind": 7, "other_atoms_that_moved_over_1_Å": ["Ti 1.3", "N 1.0"], "band": [[0.0, 0.0], [0.2, 0.22], [0.5, 0.27], [0.9, 1.03], [0.8, 1.68], [1.1, 1.05], [1.4, 1.34], [1.7, 2.03], [2.0, 2.67], [2.6, 2.93], [3.0, 2.84]], "other_bands'_tops_eV": ["3.28", "3.86 (unfinished)", "4.36 (unfinished)", "4.38 (unfinished)", "4.61 (unfinished)"], "proposed_paths_that_gave_no_band": 1, "moved_with_spin": false, "rise_in_the_cell's_pressure_from_start_to_top_GPa": 1.85}, "notes_on_the_results": {"doubts": ["The host settled by 0.4 eV around this guest, so its cell is no longer quite the one that other guests met."]}}, {"cell": 2, "solution_energy_eV": {"r²SCAN": 2.24, "PBEsol": 1.88, "RPBE": 2.13}, "barrier_eV": {"r²SCAN": 0.54, "PBEsol": 0.56, "RPBE": 0.54}, "top_over_the_element_eV": {"r²SCAN": 2.78, "PBEsol": 2.45, "RPBE": 2.67}, "end_over_start_eV": {"r²SCAN": 0.17, "PBEsol": 0.14}, "log10_of_the_hop's_rate_per_s": {"100 °C": {"r²SCAN": 5.6, "PBEsol": 5.3, "RPBE": 5.6, "spread": 0.3}, "400 °C": {"r²SCAN": 9.1, "PBEsol": 8.9, "RPBE": 9.1, "spread": 0.2}}, "host_settled_in_another_run_by_eV": {"r²SCAN": 0.24}, "in_r²SCAN": {"start's_distance_from_the_void_Å": 3.1, "at_the_start": {"neighbours": {"N": {"count": 3, "shortest_Å": 1.93, "mean_Å": 2.19}, "Ti": {"count": 7, "shortest_Å": 2.51, "mean_Å": 2.64}}, "charge_e": 0.02, "volume_Å³": 15.5, "moment_μB": 0.0}, "host_atoms_displaced_over_1_Å_at_the_start": {"N": 2, "Ti": 2}, "rise_in_the_cell's_pressure_on_insertion_GPa": 2.8, "estimated_change_at_a_relaxed_volume_eV": {"solution_energy": -0.22, "barrier": -0.01}, "at_the_top": {"neighbours": {"N": {"count": 2, "shortest_Å": 1.84, "mean_Å": 1.94}, "Ti": {"count": 7, "shortest_Å": 2.35, "mean_Å": 2.83}}, "charge_e": 0.54, "volume_Å³": 13.9, "moment_μB": 0.0}, "moving_most_across_the_top": "the guest", "at_the_end": {"neighbours": {"N": {"count": 3, "shortest_Å": 1.88, "mean_Å": 2.04}, "Ti": {"count": 8, "shortest_Å": 2.5, "mean_Å": 2.85}}, "charge_e": 0.76, "volume_Å³": 12.0, "moment_μB": 0.0}, "jump_Å": 2.03, "neighbours_left_behind": 5, "other_atoms_that_moved_over_1_Å": [], "band": [[0.0, 0.0], [0.3, 0.2], [0.6, 0.36], [0.9, 0.37], [1.4, 0.46], [1.7, 0.31], [2.0, 0.14]], "other_bands'_tops_eV": ["0.46", "1.05 (unfinished)", "2.50 (unfinished)"], "moved_with_spin": false, "rise_in_the_cell's_pressure_from_start_to_top_GPa": 0.06}}], "run_times": ["a search for paths on the learned potential PET-MAD-S 1.6 (121 atoms): 4,776 s on 16 vCPUs (AMD EPYC).", "r²SCAN relaxations and elastic bands in our DFT code, for a guest in a void, 11 runs (121 atoms): 20 to 261 s each on one H100.", "searches for saddles and their ends with a learned potential, and not DFT, 5 runs (121 atoms): 59 to 106 s each on one shared H100.", "searches for lower electronic states, and single points in r²SCAN, PBEsol and RPBE, in our DFT code, 5 runs (120 to 121 atoms): 46 to 155 s each on one H100.", "a search for paths on the learned potential PET-MAD-S 1.6, 2 runs (121 atoms): 2,667 to 3,571 s each on 4 vCPUs (AMD EPYC).", "r²SCAN relaxation of an element's crystal in our DFT code (4 atoms): 23 s on 8 vCPUs (AMD EPYC).", "PBEsol relaxation of an element's crystal in our DFT code (4 atoms): 18 s on 8 vCPUs (AMD EPYC).", "RPBE relaxation of an element's crystal in our DFT code (4 atoms): 18 s on 8 vCPUs (AMD EPYC).", "searches for lower electronic states, and single points in r²SCAN, PBEsol and RPBE, in our DFT code, 2 runs (120 atoms): 33 to 42 s each on one H200."]}